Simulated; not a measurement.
{"title": "A matched pair for the selective deposition of Mo: Mo(NtBu)₂(NMe₂)₂, with aniline as the inhibitor, on Mo(110) and on Si₃N₄", "precursor": "Mo(NtBu)₂(NMe₂)₂ [bis(tert-butylimido)bis(dimethylamido)molybdenum]", "inhibitor": "aniline", "co-reactant": "H₂ [hydrogen]", "series": ["Selective deposition: each precursor, after aniline, on two surfaces. The first is bare Mo(110), and the second is amorphous Si₃N₄ with 4.3 NH₂ and 4.3 NH per nm²", "Selective deposition: Mo(NtBu)₂(NMe₂)₂ [bis(tert-butylimido)bis(dimethylamido)molybdenum], after each inhibitor, on two surfaces. The first is bare Mo(110), and the second is amorphous Si₃N₄ with 4.3 NH₂ and 4.3 NH per nm²"], "method": "Plane-wave PAW DFT, on periodic slabs. Learned potentials quenched any glass and proposed the poses and paths, and r²SCAN+rVV10 refined the lowest, so it gives the structures, bond lengths and charges. The other functionals' energies are single points on those structures, with hybrids only where the slab has a gap. A lower pose or path may exist, and only a few sorts of first reaction were searched. On a layer those were up to three sorts at what is left of the surface, and one attack on the inhibitor.", "known_errors": "Such calculations failed our test of whether they predict a measured selectivity. A kinetic rule, which we fixed beforehand, turned their energies into a call of growth on one surface, on the other, or with no selectivity. It was right for 22 of 50 published cases (44%), where always saying “no selectivity” is right for 25. Of the 25 selective cases it got 6 and had 3 backwards, and it called 9 of the other 25 selective. Where all the functionals agreed it was right for 19 of 38. On 24 further cases it got 11, as does that same guess. This tests the slabs, the energies and that rule together, and says nothing of any one energy's accuracy. The simpler comparisons of rates that are given here weren't tested themselves, and neither they nor the methods' agreement should be read as a forecast of whether or where a film grows. Each surface is one small, ideal patch, which is taken to stay as it is. A rate is that of the most reactive site that was found, however scarce, so a face with few such sites can seem as reactive as one with many. Steps, grain boundaries, dirt, later reactions, the precursor's decomposition in the gas and the growth of nuclei are left out, so a ratio of first steps' rates isn't a film's selectivity. This method's transition states missed our check against measurements: r²SCAN+rVV10 put 18 of 19, mostly of small molecules on silicon and metals, lower against the gas than experiments do, and was off by 0.38 eV on average (76% of their mean size, or 3.7 decades in a rate at 250 °C), and rev-vdW-DF2 by 0.30 eV (59%). A second check judged r²SCAN+rVV10's mean errors by pass marks that we fixed beforehand. Its measurements are mostly of small molecules, and its desorptions mostly of weakly bound ones, near 200 K. The 55 free-energy barriers to desorption from metals were 22% off, mostly too high, which passes, but is no better than guessing one value for all (rev-vdW-DF2 was 30% off, mostly too low, and misses). Without Au and Ag r²SCAN+rVV10's error is 32%, which would miss. The 31 on bare oxides and graphite were 18% off, which passes (rev-vdW-DF2 was 29% off, and misses). The 20 prefactors of desorption were 1.5 decades off, mostly too high, which only just passes, but is no better than guessing one value for all. The 16 free-energy barriers to a first reaction on metals were 26% off, mostly too low, which misses (rev-vdW-DF2 was 26% off, mostly too low, and misses). The 14 free-energy barriers to a layer's decomposition on metals were 51% off, mostly too high, which misses, and is no better than guessing one value for all (rev-vdW-DF2 was 50% off, and misses). The worst was four times too high, in a perfect layer that left its fragments no free site, and 3 more layers gave no value. The 10 chances that a precursor reacts at a collision were 4.2 decades off, too high in 8, which misses, and is no better than guessing one value for all (rev-vdW-DF2 was 4.0 decades off, too high in 8, and misses). About half of those references are our estimates from the dose that saturates a face, whereas the calculation is for its best site. The 12 chances that H₂ or CH₄ reacts at a collision with a metal were 1.6 decades off, too high in 12, which passes (rev-vdW-DF2 was 1.0 decades off, too high in 10, and passes). The 43 full layers' densities were 27% off, which misses. On metals the outcome was right for 42 of 43 molecules that react on heating, and 18 of 27 that leave whole, which misses. Another 5 of its slowest cases hadn't ended. No rate was checked for a precursor of Mo, Ru or Hf, on a native oxide, or for any precursor on a layer. The Si₃N₄ slab isn't in its lowest form. The values here count from the slab as it was prepared, unless they say otherwise.", "definitions": "Energies are electronic ones, in eV, with no zero-point term. A binding energy, a top and a reaction energy count from the surface and the molecule apart, and are negative where they lie lower. A reaction's top is its highest saddle, or what stands in for one, and its products may lie higher still. Its barrier is that top above the whole molecule's bound state, as it's given. No barrier was searched between that state and the gas or a path's start, so the desorption barrier is taken as the binding's size. A reaction's values are those of the site where its path was followed, and its product may lie lower at another. A table of the fastest reaction's rates takes each method's own fastest at each temperature. But on a layer each reaction's way in from the gas was followed too, and gives the top where it's the harder step. A layer's loss counts from the intact layer, with any co-reactant apart. It's that of one of the better-held molecules, so a weaker one may go sooner, and the last ones later. A method that has no value for it is given r²SCAN+rVV10's in the fates. Those and the uptakes are a freshly dosed layer's, before any co-reactant. A star marks what is bound to the surface, and ·H a molecule or ligand that has taken up a hydrogen.", "rates": {"about": "Rates are by transition-state theory, from each named method's energies on r²SCAN+rVV10's structures, with a value for each temperature. The spread is the range of the methods' logarithms. rev-vdW-DF2 and optB88-vdW are close kin, so their agreement shows little. Gases are ideal, with their translation, rigid rotation, symmetry number and spin. Calculated vibrations are r²SCAN+rVV10's harmonic ones, of the whole molecule and of the surface's light atoms that it engages. A small imaginary one counts as real, and any under 50 cm⁻¹ is raised to that. Estimated vibrations come from a rule of ours, which turns a gas's rigid motions into soft vibrations and is fitted to calculated ones, so their prefactors are only typical ones. On 919 calculated states, most of them outside that fit, it misses the free energy's thermal part by 12% on average (about 13-fold in a rate at 280 °C), and by far more with bulky ligands, so it's shifted to match a like calculated state where there is one. For a bulky precursor that is bonded or reacting on an insulator's layer, that shift instead comes from fits of ours to how tightly its structure is held, made on about 4,000 calculated states. With each face left out in turn, they miss those states' thermal part by 5% on average (about threefold in a rate at 250 °C). They're less sure in the most crowded states, and at a top that is no saddle. On a conductor's layer the same fits are used, and are less sure, since they were made on insulators. They're corrected there by half of their mean miss on the clean face, for that precursor or else for others. Every site is taken to cover 0.2 nm², to match the calculated one, to ignore its neighbours and to trap each molecule that strikes it while it's empty. Desorption follows from that by detailed balance. “At once” marks a constant over kT/h, about 10¹³ s⁻¹, where this theory fails and no spread is given. A reaction's rate is how fast an unreacted site is converted for good, if that were its only reaction. A product can fall back until its by-product leaves, or until a further step uses it up, which is assumed to take a second. Only the time that a site spends unreacted is counted, so a rate can exceed that step's. A layer's group that leaves as a molecule counts as lost only once it's in the gas. An H atom that splits off an arriving molecule on a metal is assumed not to return. The rate includes the wait for a molecule, so it can't exceed the collisions, and methods that all reach that limit may still differ on the barrier. Tunnelling, other conformers and a weakly bound molecule's free gliding are left out, so the spread isn't the whole error. These are single steps on an ideal face, and not rates of growth.", "celsius": [150, 250, 350], "pressures_Pa": {"precursor": 10, "inhibitor": 100, "co-reactant": 100}}, "surfaces": {"Mo(110)": {"is": "bare Mo(110)", "work_function_eV": {"r²SCAN+rVV10": 4.75}}, "Si₃N₄": {"is": "amorphous Si₃N₄ with 4.3 NH₂ and 4.3 NH per nm²", "note": "This is one patch of 1.2 nm² of one glass, whose sites differ from each other and from other patches'. Its top has tetrahedra that share an edge, which may be unusually reactive.", "slab's_band_edges_from_the_vacuum_eV": {"r²SCAN+rVV10": {"highest_filled": -4.53, "lowest_empty": -0.76}, "HSE06-D3(BJ)": {"highest_filled": -5.15, "lowest_empty": -0.75}}}}, "precursor_on_the_clean_surfaces": {"Mo(110)": {"cell": "1.54 nm², 88 atoms before the gas, 3×3 k-points and 510 eV", "whole_molecule": {"held_by": "4 bonds between its N and the face's Mo and 4 bonds between its Mo and the face's Mo", "shortest_distances_Å": {"its N to the face's Mo": 1.97, "its Mo to the face's Mo": 2.65}, "its_most_stretched_bond": "Mo–N, by 18%", "bader_charge_of_the_bound_molecule_e": -1.7, "binding_energy_eV": {"r²SCAN+rVV10": -5.3, "rev-vdW-DF2": -4.66, "optB88-vdW": -4.65, "spread": "0.65 eV (12%)"}, "vibrations": "calculated", "desorption": {"log10_prefactor_per_second_at_250_C": 24.0, "log10_rate_constant_per_second": {"r²SCAN+rVV10": [-39.7, -27.5, -19.2], "rev-vdW-DF2": [-32.1, -21.3, -14.1], "optB88-vdW": [-31.9, -21.2, -14.0], "spread": [7.8, 6.3, 5.2]}}}, "fastest_reaction_by_r²SCAN+rVV10_at_250_C": {"equation": "Mo(NtBu)₂(NMe₂)₂ → Mo(NtBu)(NMe₂)₂* + NtBu*", "sort": "scission of its Mo–NtBu bond", "lengths_at_its_top_Å": {"Mo–N, parting": 3.67}, "bader_charge_of_the_gas's_atoms_at_its_end_e": -1.91, "reaction_energy_eV": {"r²SCAN+rVV10": -6.19, "rev-vdW-DF2": -5.48, "optB88-vdW": -5.5, "spread": "0.71 eV (11%)"}, "vibrations": "calculated", "log10_prefactor_per_second_at_250_C": 13.8}, "other_reactions": [{"equation": "Mo(NtBu)₂(NMe₂)₂ → Mo(NtBu)₂(NMe₂)* + NMe₂*", "doubts": ["Some of these results are doubtful; see the notes after them."], "r²SCAN+rVV10": {"reaction_energy_eV": -5.79}, "notes_on_the_results": {"doubts": ["Its reaction energy is that of a lower form of the product, to which no way was calculated."]}}, {"equation": "Mo(NtBu)₂(NMe₂)₂ → C₁₂H₂₉MoN₄* + H*, by C–H scission", "doubts": ["Some of these results are doubtful; see the notes after them."], "r²SCAN+rVV10": {"reaction_energy_eV": -6.25}, "notes_on_the_results": {"doubts": ["Another proposed path, which might be lower, came to nothing in DFT.", "Its reaction energy is that of a lower form of the product, to which no way was calculated."]}}]}, "Si₃N₄": {"cell": "2.33 nm², 210 atoms before the gas, 1×1 k-points and 510 eV", "whole_molecule": {"held_by": "no bond or hydrogen bond, going by distances", "shortest_distances_Å": {"its Mo to the face's H": 3.03}, "bader_charge_of_the_bound_molecule_e": -0.01, "binding_energy_eV": {"r²SCAN+rVV10": -1.11, "rev-vdW-DF2": -0.93, "optB88-vdW": -1.3, "HSE06-D3(BJ)": -1.22, "ωB97M-V": -1.21, "spread": "0.37 eV (33%)"}, "vibrations": "calculated", "desorption": {"log10_prefactor_per_second_at_250_C": 19.0, "log10_rate_constant_per_second": {"r²SCAN+rVV10": [7.0, 9.3, 10.9], "rev-vdW-DF2": [9.2, 11.1, 12.3], "optB88-vdW": [4.8, 7.5, 9.3], "HSE06-D3(BJ)": [5.7, 8.3, 10.0], "ωB97M-V": [5.8, 8.4, 10.0], "spread": [4.4, 3.6, 3.0]}}}, "fastest_reaction_by_r²SCAN+rVV10_at_250_C": {"equation": "N–H* + Mo(NtBu)₂(NMe₂)₂ → N–Mo(NtBu)₂(NMe₂)* + HNMe₂", "sort": "exchange of its NMe₂ with the face's N–H", "lengths_at_its_top_Å": {"N–H, parting": 1.27, "H–N, forming": 1.35, "Mo–N, forming": 2.37}, "reaction_energy_with_the_by_product_in_the_gas_eV": {"r²SCAN+rVV10": -0.75, "rev-vdW-DF2": -0.62, "optB88-vdW": -0.9, "HSE06-D3(BJ)": -1.0, "ωB97M-V": -0.89, "spread": "0.38 eV (51%)"}, "desorption_barrier_of_the_by_product_eV": "The products lie under 0.1 eV higher apart than where the path ended, which may be a strained state.", "vibrations": "calculated", "log10_prefactor_per_second_at_250_C": 10.0}, "other_reactions": [{"equation": "Mo(NtBu)₂(NMe₂)₂ → MoC₁₂H₃₀N₄*, with new covalent bonds, with further changes of bonds", "doubts": ["Some of these results are doubtful; see the notes after them."], "r²SCAN+rVV10": {"reaction_energy_eV": -1.83}, "notes_on_the_results": {"doubts": ["Bonds other than its own changed too, and the energies include that.", "Its reaction energy is that of a lower form of the product, to which no way was calculated."]}}, {"equation": "N–H* + Mo(NtBu)₂(NMe₂)₂ → N–Mo(NtBu)(NHtBu)(NMe₂)₂*", "r²SCAN+rVV10": {"reaction_energy_eV": -0.72}, "notes_on_the_results": {"doubts": ["At 250 °C its product mostly falls back.", "A path with a saddle 0.32 eV lower was passed over, for its poorer product or its other stages."]}}]}}, "inhibitor_on_the_clean_surfaces": {"Mo(110)": {"whole_molecule": {"held_by": "10 bonds between its C and the face's Mo and 1 bond between its N and the face's Mo", "shortest_distances_Å": {"its C to the face's Mo": 2.2, "its N to the face's Mo": 2.3}, "its_most_stretched_bond": "C–C, by 5%", "bader_charge_of_the_bound_molecule_e": -0.97, "binding_energy_eV": {"r²SCAN+rVV10": -3.47, "rev-vdW-DF2": -3.16, "optB88-vdW": -2.94, "spread": "0.53 eV (15%)"}, "vibrations": "calculated", "desorption": {"log10_prefactor_per_second_at_250_C": 19.2, "log10_rate_constant_per_second": {"r²SCAN+rVV10": [-22.3, -14.3, -9.0], "rev-vdW-DF2": [-18.6, -11.3, -6.4], "optB88-vdW": [-16.0, -9.2, -4.7], "spread": [6.3, 5.1, 4.3]}}}, "fastest_reaction_by_r²SCAN+rVV10_at_250_C": {"equation": "aniline → NHPh* + H*, by N–H scission", "doubts": ["Some of these results are doubtful; see the notes after them."], "sort": "scission of its N–H bond", "lengths_at_its_top_Å": {"N–H, parting": 1.4}, "bader_charge_of_the_gas's_atoms_at_its_end_e": -1.69, "vibrations": "calculated", "log10_prefactor_per_second_at_250_C": 13.4, "notes_on_the_results": {"doubts": ["By r²SCAN+rVV10 at 250 °C its H could return within a second, so its rate holds only if that H is carried off.", "Its reaction energy is that of a lower form of the product, to which no way was calculated."]}}, "other_reactions": [{"equation": "aniline → C₆H₆N* + H*, by C–H scission"}]}, "Si₃N₄": {"cell": "1.16 nm², 105 atoms before the gas, 1×1 k-points and 510 eV", "whole_molecule": {"held_by": "1 hydrogen bond between its H and the face's N", "shortest_distances_Å": {"its H to the face's N": 2.11}, "bader_charge_of_the_bound_molecule_e": -0.02, "binding_energy_eV": {"r²SCAN+rVV10": -0.89, "rev-vdW-DF2": -0.82, "optB88-vdW": -0.97, "HSE06-D3(BJ)": -0.98, "ωB97M-V": -0.91, "spread": "0.16 eV (18%)"}, "vibrations": "calculated", "desorption": {"log10_prefactor_per_second_at_250_C": 17.1, "log10_rate_constant_per_second": {"r²SCAN+rVV10": [7.8, 9.6, 10.8], "rev-vdW-DF2": [8.7, 10.3, 11.4], "optB88-vdW": [6.8, 8.8, 10.1], "HSE06-D3(BJ)": [6.8, 8.8, 10.1], "ωB97M-V": [7.6, 9.4, 10.7], "spread": [1.9, 1.5, 1.3]}}}, "fastest_reaction_by_r²SCAN+rVV10_at_250_C": {"equation": "aniline → NHPh* + H*, by N–H scission, opening one of the face's Si–N bonds", "sort": "scission of its N–H bond", "lengths_at_its_top_Å": {"N–H, parting": 1.36, "N–Si, parting": 1.89, "H–N, forming": 1.26, "N–Si, forming": 2.05}, "bader_charge_of_the_gas's_atoms_at_its_end_e": -0.46, "vibrations": "calculated", "log10_prefactor_per_second_at_250_C": 11.9}, "other_reactions": [{"equation": "NH₂* + aniline → NHPh* + NH₃", "r²SCAN+rVV10": {"reaction_energy_with_the_by_product_in_the_gas_eV": -0.27}}]}}, "inhibitor_layers": {"Mo(110)": {"form": "a layer of C₆H₆N from aniline, held by N–Mo and C–Mo bonds (aniline → C₆H₆N* + ½ H₂)", "molecules_in_the_cell": 4, "molecules_per_nm2": 2.6, "height_Å": 2.8, "bonds_to_the_face": {"N–Mo": {"for_each_molecule": 2.2, "mean_Å": 2.29}, "C–Mo": {"for_each_molecule": 9.5, "mean_Å": 2.43}}, "share_of_the_face_hidden_from_above": 0.93, "widest_opening_from_above_Å": 1.1, "widest_opening_with_one_missing_Å": 4.7, "energy_of_adding_the_first_eV": {"r²SCAN+rVV10": -3.3, "rev-vdW-DF2": -3.06, "optB88-vdW": -2.84, "spread": "0.46 eV (14%)"}, "loss_by_H₂": {"equation": "C₆H₆N* + H₂ → aniline + H*", "doubts": ["Some of these results are doubtful; see the notes after them."], "note": "In r²SCAN+rVV10 its top is crossed far faster than this, and the rate is set by the escape of what leaves.", "reaction_energy_with_the_by_product_adsorbed_eV": {"r²SCAN+rVV10": -0.27, "rev-vdW-DF2": -0.11, "optB88-vdW": -0.04, "spread": "0.23 eV (85%)"}, "reaction_energy_with_the_by_product_in_the_gas_eV": {"r²SCAN+rVV10": 2.42, "rev-vdW-DF2": 2.2, "optB88-vdW": 2.02, "spread": "0.40 eV (17%)"}, "the_same_with_the_product_settled_to_a_lower_form_which_the_rates_do_not_use_eV": {"r²SCAN+rVV10": 2.03, "rev-vdW-DF2": 1.83, "optB88-vdW": 1.66, "spread": "0.37 eV (18%)"}, "vibrations": "calculated", "notes_on_the_results": {"doubts": ["A stretch of its way has no located saddle, and a higher one may lie there.", "One of its bonds parts where no saddle was located, so its saddle is that of another stage.", "The layer is crowded, in that its weakest molecule gains 0.5 eV less than a lone one in r²SCAN+rVV10. Any one molecule's loss can relieve that, so a fast loss may only thin the layer."]}}}, "Si₃N₄": {"no_layer": "No layer was built, since by r²SCAN+rVV10 the whole molecule leaves within a second even at 100 °C, and no reaction that was found would leave a lasting product within an hour at 1 kPa and up to 400 °C."}}, "precursor_on_a_full_layer": {"Mo(110)": {"cell": "1.54 nm², with 140 atoms in the slab and its layer, 2×2 k-points and a cutoff of 510 eV", "not_searched": ["The clean face's reaction Mo(NtBu)₂(NMe₂)₂ → C₁₂H₂₉MoN₄* + H*, by C–H scission wasn't searched here."], "whole_molecule": {"held_by": "no bond or hydrogen bond, going by distances", "shortest_distances_Å": {"its N to an inhibitor's H": 2.53}, "height_of_its_Mo_above_the_undisturbed_layer's_highest_heavy_atom_Å": 3.7, "bader_charge_of_the_bound_molecule_e": 0.0, "binding_energy_eV": {"r²SCAN+rVV10": -0.95, "rev-vdW-DF2": -0.76, "optB88-vdW": -1.09, "spread": "0.33 eV (35%)"}, "vibrations": "estimated", "desorption": {"log10_prefactor_per_second_at_250_C": 19.7, "log10_rate_constant_per_second": {"r²SCAN+rVV10": [9.7, 11.7, 12.9], "rev-vdW-DF2": [11.9, "at once", "at once"], "optB88-vdW": [8.1, 10.3, 11.8], "spread": [3.8, null, null]}}}}}, "precursor_on_a_layer_with_one_molecule_missing": {"Mo(110)": {"cell": "1.54 nm², with 127 atoms in the slab and its layer, 2×2 k-points and a cutoff of 510 eV", "not_searched": ["The clean face's reaction Mo(NtBu)₂(NMe₂)₂ → C₁₂H₂₉MoN₄* + H*, by C–H scission wasn't searched here."], "whole_molecule": {"held_by": "no bond or hydrogen bond, going by distances", "shortest_distances_Å": {"its H to the face's Mo": 2.41}, "height_of_its_Mo_above_the_undisturbed_layer's_highest_heavy_atom_Å": 2.9, "bader_charge_of_the_bound_molecule_e": -0.07, "binding_energy_eV": {"r²SCAN+rVV10": -1.15, "rev-vdW-DF2": -0.91, "optB88-vdW": -1.21, "spread": "0.30 eV (26%)"}, "vibrations": "estimated", "desorption": {"log10_prefactor_per_second_at_250_C": 19.7, "log10_rate_constant_per_second": {"r²SCAN+rVV10": [7.4, 9.8, 11.3], "rev-vdW-DF2": [10.2, 12.1, "at once"], "optB88-vdW": [6.6, 9.1, 10.8], "spread": [3.6, 3.0, null]}}}, "fastest_reaction_by_r²SCAN+rVV10_at_250_C": {"equation": "[C₆H₆N]* + Mo(NtBu)₂(NMe₂)₂ → NMe₂* + [C₆H₆N]Mo(NtBu)₂(NMe₂)*, where the inhibitor's group is in square brackets", "doubts": ["Some of these results are doubtful; see the notes after them."], "sort": "an attack at the N that anchors the inhibitor, with a ligand going to the face's Mo", "lengths_at_its_top_Å": {"Mo–N, parting": 2.82, "Mo–N, forming": 2.15}, "reaction_energy_eV": {"r²SCAN+rVV10": -1.76, "rev-vdW-DF2": -1.52, "optB88-vdW": -1.88, "spread": "0.36 eV (20%)"}, "vibrations": "estimated", "log10_prefactor_per_second_at_250_C": 10.4, "notes_on_the_results": {"doubts": ["By r²SCAN+rVV10 at 250 °C its product mostly falls back, so its rate rests on the assumed further step, and would be higher if that is quicker.", "Its saddle wasn't followed down to the reactants and the products."]}}, "other_reactions": [{"equation": "Mo(NtBu)₂(NMe₂)₂ → Mo(NtBu)(NMe₂)₂* + NtBu*", "r²SCAN+rVV10": {"reaction_energy_eV": 0.36}, "notes_on_the_results": {"doubts": ["At 250 °C its product mostly falls back."]}}, {"equation": "Mo(NtBu)₂(NMe₂)₂ → Mo(NtBu)₂(NMe₂)* + NMe₂*", "doubts": ["Some of these results are doubtful; see the notes after them."], "r²SCAN+rVV10": {"reaction_energy_eV": -1.22}, "notes_on_the_results": {"doubts": ["At 250 °C its product mostly falls back.", "Its saddle wasn't followed down to the reactants and the products.", "Its product has a MoC₁₀H₂₄N₃ with no bond to the face or the layer. Whether that would stay wasn't calculated."]}}]}}, "comparison": {"about": "These are calculated steps on ideal slabs, and no forecast of whether or where a film grows, even where the methods agree. A rule that we built on such steps called 22 of 50 published cases of selective deposition rightly (44%), where always saying “no selectivity” gets 25. What follows comes from the same states as the rates above. The precursor's uptake is how often an empty site gains it for at least a second. Where the bound molecule stays that long, every collision is assumed to count, less any that a calculated saddle before that state turns back. Otherwise it's the collisions times the chance of its likeliest reaction that leaves its central atom there. It has a range where a product can fall back or carry that atom off, or where the whole molecule, if it ignored its neighbours, would fill most sites but leaves within a second, as the further step that uses that state up takes a second or no time. Where r²SCAN+rVV10 has a by-product leave within that second, its calculated exit is the further step, and gives no range. By our own criterion the inhibitor stays where a lone molecule takes the layer's form within 100 s at 100 Pa, and then can't return to the gas within a second. A form that loses an H to a metal, or an acidic one to a bare metallic nitride's N or a metal's adsorbed O (whose hop to the metal is assumed), stays instead unless it's over 0.2 eV uphill in free energy, with that H adsorbed or gone as H₂ at 0.1 Pa, and always where we lack the H's energy. The layer is then taken to be complete, unless heat removes one of its molecules, or takes one over the top of a scission on a metal (other than a β hydrogen's), within a second, which may only thin it, and the precursor then has no rate. Nor has it where a form that wouldn't last crosses such a top, or loses one of two fragments other than H, sooner than it returns to the gas. Otherwise, where no form stays the surface is taken to be clean, though a few molecules may still break there, and where only another form does, whose layer wasn't calculated, the precursor has no rate. A layer is full by our own cut-off on what a further molecule gains, and a missing molecule's site is as it was before the inhibitor came. Further bonds, cross-links and reactions of a molecule's leftover ligands are left out, and only a few sorts of loss were searched. A form that has given off a by-product is assumed not to return, though on a hydroxylated oxide it might, by taking a neighbouring OH's proton.", "the_inhibitor's_fate": {"Mo(110)": {"note": "These leave out its decomposition, which has no calculated rate.", "r²SCAN+rVV10": ["stays unless it decomposes", "stays unless it decomposes", "stays unless it decomposes"], "rev-vdW-DF2": ["stays unless it decomposes", "stays unless it decomposes", "stays unless it decomposes"], "optB88-vdW": ["stays unless it decomposes", "stays unless it decomposes", "stays unless it decomposes"]}, "Si₃N₄": {"r²SCAN+rVV10": ["reacts too slowly to stay", "reacts too slowly to stay", "reacts too slowly to stay"], "rev-vdW-DF2": ["reacts too slowly to stay", "reacts too slowly to stay", "reacts too slowly to stay"], "optB88-vdW": ["reacts too slowly to stay", "reacts too slowly to stay", "reacts too slowly to stay"], "HSE06-D3(BJ)": ["reacts too slowly to stay", "reacts too slowly to stay", "reacts too slowly to stay"], "ωB97M-V": ["reacts too slowly to stay", "reacts too slowly to stay", "reacts too slowly to stay"]}}, "log10_of_the_precursor's_uptake_on_Mo(110)_over_that_on_Si₃N₄": {"without the inhibitor": {"r²SCAN+rVV10": [4.6, 5.5, 6.0], "rev-vdW-DF2": [6.9, 7.3, 7.6], "optB88-vdW": [2.8, 4.0, 4.8], "spread": [4.1, 3.3, 2.8]}}, "at_250_C": {"the inhibitor": "By r²SCAN+rVV10, on Mo(110) the inhibitor stays unless it decomposes, and on Si₃N₄ it reacts too slowly to stay. On Mo(110) no rate is given for the layer's loss by heat. The film's own surface is like Mo(110), so in this model further doses of the inhibitor would fare on the film as they do there.", "without the inhibitor": "By r²SCAN+rVV10, on Mo(110) the precursor binds by 5.3 eV and stays, and is assumed to be taken up at every collision, which is an upper limit, as any barrier on its way in is left out. On Si₃N₄ the precursor is taken up by reacting (N–H* + Mo(NtBu)₂(NMe₂)₂ → N–Mo(NtBu)₂(NMe₂)* + HNMe₂), at about 10^-1 s⁻¹. Its calculated uptake is at least tenfold faster on Mo(110) by all 3 methods. It's over 1 s⁻¹ on both by optB88-vdW."}}, "run_times": {"about": "Measured hours of all the calculations that this pair draws on, most of which other records share. A card is a GPU.", "programs": ["dft", "dft", "PET-MAD-S 1.6.0", "dft-python", "simple-dftd3 1.7"], "r²SCAN+rVV10": {"core_hours": 2525.36, "card_hours": 1.03}, "rev-vdW-DF2": {"core_hours": 219.42}, "optB88-vdW": {"core_hours": 212.69}, "HSE06-D3(BJ)": {"core_hours": 2.13, "card_hours": 0.12}, "ωB97M-V": {"core_hours": 0.4, "card_hours": 0.36}, "searches, and other runs": {"core_hours": 651.44, "card_hours": 0.28}}}